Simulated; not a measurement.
{"formula": "Sc2CuAl", "space_group": "P4/mmm", "property": "electric field gradients and quadrupole couplings", "method": {"name": "r²SCAN", "program": "dft", "known_error": "In our tests on 74 crystals, 83 quadrupole couplings of various elements lay typically 10% from the measured ones, and within 25% four times in five, though small ones can be far off."}, "notes": ["The gradients are for atoms at rest. Vzz is the tensor's principal value of largest size. A coupling is the size of eQVzz/h, for the isotope's tabulated quadrupole moment Q (Stone, IAEA, INDC(NDS)-0833, 2021)."], "caution": "Some of these results are doubtful; see the notes after them.", "values": {"sites": {"Sc": {"Vzz_1e21_V_per_m2": 0.1, "asymmetry": 0.0, "isotope": "45Sc", "quadrupole_coupling_size_MHz": 0.509, "highest_NQR_line_MHz": 0.109}, "Cu": {"Vzz_1e21_V_per_m2": 0.72, "asymmetry": 0.0, "Vzz_axis": "along c", "isotope": "63Cu", "quadrupole_coupling_size_MHz": 3.83, "highest_NQR_line_MHz": 1.92}, "Al": {"Vzz_1e21_V_per_m2": -1.44, "asymmetry": 0.0, "isotope": "27Al", "quadrupole_coupling_size_MHz": 5.09, "highest_NQR_line_MHz": 1.53}}}, "structure": {"cell": {"a": 3.247, "c": 6.915}, "sites": [["Sc", "2g", 0, 0, 0.2313], ["Cu", "1c", 0.5, 0.5, 0], ["Al", "1d", 0.5, 0.5, 0.5]], "relaxed_in": "r²SCAN", "starting_structure": "a calculated one from the Alexandria database"}, "ground_state": {"method": "r²SCAN", "program": "dft", "energy_above_hull_meV_per_atom": 13, "magnetic_order": "none"}, "notes_on_the_results": {"notes": ["By Löwdin's projections, Cu's d orbitals hold 9.68 electrons, and dxy + dx²−y² − (dxz + dyz)/2 − dz² is −0.02, with z along the axis of Vzz. These counts move charge from anions to cations, so they compare only between sites with like neighbours, and to about 0.03 electron. A positive imbalance makes Vzz more positive, but uneven p orbitals, which aren't counted, often outweigh it.", "At Sc and Al, a coarser mesh of k-points may change the gradient by up to a quarter, or by 0.04 × 10²¹ V/m² where it is small.", "The remaining notes are on the crystal's structure and ground state.", "Learned potentials relaxed some other structures of this formula and put them higher, and DFT didn't calculate them, so one may still be lower."]}, "run_times": {"this_property": ["r²SCAN single point with electric field gradients (4 atoms, 13,750 k-points): 13 s on 16 vCPUs (AMD EPYC).", "r²SCAN single point with electric field gradients (4 atoms, 5,184 k-points): 18 s on 4 vCPUs (AMD EPYC).", "r²SCAN single point (4 atoms, 2,800 k-points): 15 s on 4 vCPUs (AMD EPYC).", "Together these used 5.7 vCPU-minutes."]}}